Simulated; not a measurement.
{"material": "amorphous Sb₃₆Te₆₄", "family": "selector and phase-change alloys", "design": {"base": "Sb", "second": "Te", "second_percent": 64, "third": null, "third_percent": 0, "fourth": null, "fourth_percent": 0}, "nominal_atomic_percent": {"Sb": 36.0, "Te": 64.0}, "method": "One cell of this glass, which learned potentials quenched from the melt and DFT then relaxed. One cell's values scatter about the glass's. The melts were cooled under a load, which was chosen to bring six trial glasses near their measured densities. So fast a quench leaves more disorder than a real glass has, and the composition may really crystallise or unmix. The cells were relaxed in r²SCAN+rVV10 at one k-point, without spin, first by VASP and then more tightly by our DFT code, which moved this cell's atoms by up to 1.41 Å. The density, the neighbours, the spectrum and HSE06's levels are our DFT code's, of the cells as it left them. The moduli, the formation energy and any dielectric constant are VASP's, of the cells as VASP had left them. A cell counts as relaxed if no force is over 0.15 eV/Å. A learned potential proposes how the ions follow a strain or a field, and directions in which it slides are pinned. That can leave one cell's modulus a fifth too high. The moduli are Voigt's averages, an upper bound. Neighbours are counted within 0.4 Å of the sum of their covalent radii but not across four-membered rings, and their means are over the atoms. The mean bond length averages each kind of bond's median. The formation energy is from the elements' crystals and molecules, whose runs had their own cutoff and k-meshes, with no correction. The electrons' responses are plain r²SCAN's. The spectrum is our DFT code's, of independent electrons on a 2×2×2 mesh, with the empty bands raised by HSE06's shift. Tauc's line is fitted where α is 100,000 to 400,000 per cm. The index is at 1550 nm, from that spectrum alone. The index leaves out the defects' absorption, below the Tauc gap or under 0.25 eV in r²SCAN. From that cut up to the foot of the range of Tauc's fit, or to 0.2 eV above the cut if that is higher, ε₂ is capped by a curve of Tauc's form, (1 − cut/E)², which is scaled to meet the spectrum there, so that ε₂ falls to zero with no step. That shape is a choice. The cut, and the share of ε₂ that the cap keeps, are the whole glass's. A nearly gapless cell's index can be a fifth from the others'.", "check_against_measurements": {"summary": "Against measurements on chalcogenide films and glasses, this method's mean error, and its root-mean-square error in a change, were: density 3% low and 4% (32 cases, and 1 with no value); Young's modulus 14% low and 20% (32 cases); index 7% high and 11% (18 cases); dielectric constant κ 4% high and 24% (8 cases, and 2 with no value); Tauc gap 22% low and 29% (27 cases). Over amorphous materials of all sorts, they were 1% high and 2% for 50 bond lengths, and 1% high and 13% for 53 coordination numbers. Between like materials the Tauc gap did no better than predicting no change. There were too few cases to judge dielectric constant κ. No formation energy or thermal conductivity was compared. The check didn't have the cap on the spectrum, or our DFT code's relaxation, spectra and levels, so the errors with those are untested.", "properties": {"density": {"bar": "met", "least_change_taken_as_resolved": "10%"}, "Young's modulus": {"bar": "missed, with an error in a change of 20%, against a bar of 13% and 44% for predicting no change", "least_change_taken_as_resolved": "22%"}, "refractive index": {"bar": "missed, with an error in a change of 11%, against a bar of 3.5% and 22% for predicting no change", "least_change_taken_as_resolved": "13%"}, "mean bond length": {"bar": "missed, with an error in a change of 2.7% among films, against a bar of 2% and 22% for predicting no change", "least_change_taken_as_resolved": "4%"}, "mean coordination number": {"bar": "missed, with an error in a change of 13% (15% among films), against a bar of 10% and 69% for predicting no change", "least_change_taken_as_resolved": "17%"}}, "failed": {"Tauc gap, between like materials": "an error in a change of 29%, against a bar of 9% and 24% for predicting no change"}}, "atoms_in_the_cell": {"Sb": 36, "Te": 64}, "density_g_per_cm3": 5.802, "youngs_modulus_gpa": null, "mean_coordination": 2.5, "mean_bond_length_angstrom": 2.859, "formation_energy_ev_per_atom": 0.019, "refractive_index": 4.523, "tauc_gap_ev": 0.776, "bulk_modulus_gpa": null, "shear_modulus_gpa": null, "hse06_gap_between_levels_at_gamma_ev": null, "failures": ["It gave no response to a field. As VASP had left it, its gap in r²SCAN is under 0.25 eV, which is too narrow for a finite field."], "structure_from_the_learned_potential": {"cubic_cell_side_angstrom": 14.972, "positions_angstrom": {"Sb": [[3.663, 5.032, 8.027], [6.145, 5.85, 2.712], [7.361, 4.741, 11.12], [2.179, 8.884, 8.453], [14.22, 0.83, 8.217], [13.577, 3.035, 12.215], [3.902, 11.844, 5.969], [3.348, 4.474, 12.01], [9.424, 6.442, 0.902], [12.885, 7.044, 2.659], [6.53, 13.992, 8.947], [13.835, 10.572, 11.905], [10.325, 11.867, 4.998], [5.415, 7.913, 5.211], [11.589, 12.993, 9.179], [7.72, 10.078, 2.291], [4.7, 13.154, 1.342], [8.417, 10.804, 9.166], [2.735, 4.325, 4.247], [14.626, 6.766, 11.41], [6.302, 8.389, 11.423], [6.775, 1.26, 13.048], [10.457, 7.954, 10.822], [11.296, 12.091, 0.929], [14.403, 2.905, 1.783], [2.451, 10.88, 10.587], [1.914, 11.008, 14.886], [7.88, 0.052, 5.333], [4.272, 0.934, 7.177], [3.902, 2.654, 0.872], [10.442, 1.454, 2.144], [10.82, 3.076, 13.462], [10.709, 2.216, 7.332], [14.125, 12.199, 6.153], [14.93, 13.678, 2.417], [13.874, 5.896, 7.722]], "Te": [[8.81, 9.966, 12.072], [10.644, 9.38, 1.375], [5.098, 14.697, 11.28], [11.958, 1.017, 9.894], [11.36, 0.275, 14.091], [14.278, 8.667, 8.963], [12.387, 5.286, 10.077], [11.571, 14.099, 6.165], [14.524, 12.611, 8.951], [1.957, 11.644, 2.71], [7.82, 4.015, 1.164], [6.043, 0.721, 1.113], [8.828, 13.448, 10.43], [5.803, 4.941, 13.494], [5.085, 0.085, 4.59], [1.493, 10.332, 5.959], [3.907, 6.993, 10.145], [7.797, 7.722, 9.058], [8.551, 14.344, 14.186], [3.281, 5.747, 1.488], [8.938, 6.139, 3.851], [13.268, 8.439, 5.05], [4.544, 9.706, 14.295], [2.968, 13.537, 8.183], [4.921, 10.066, 3.304], [1.084, 1.532, 10.35], [8.739, 2.222, 11.139], [2.839, 1.915, 13.385], [9.761, 4.715, 8.257], [6.985, 7.88, 0.59], [0.76, 14.281, 5.135], [14.871, 4.972, 13.782], [2.033, 2.577, 6.617], [4.89, 3.149, 10.034], [7.606, 1.435, 7.836], [7.765, 12.034, 6.298], [12.545, 8.293, 12.957], [11.619, 3.959, 1.194], [0.172, 14.245, 11.803], [6.527, 11.668, 14.64], [11.022, 10.197, 8.313], [6.537, 5.495, 6.893], [12.927, 1.004, 3.416], [14.603, 4.973, 3.723], [2.06, 1.479, 2.643], [5.299, 10.998, 10.739], [11.522, 12.204, 11.984], [1.131, 4.729, 9.579], [14.111, 11.998, 14.346], [9.616, 5.944, 12.726], [9.256, 2.618, 4.566], [14.3, 0.866, 14.004], [13.098, 11.577, 3.049], [13.374, 3.093, 6.618], [9.235, 13.319, 2.759], [5.127, 9.702, 7.487], [2.549, 6.792, 5.768], [1.852, 8.839, 12.494], [14.765, 8.153, 0.852], [8.392, 8.694, 4.881], [2.13, 8.239, 2.298], [2.888, 13.567, 14.193], [5.593, 3.783, 4.835], [11.417, 6.655, 6.417]]}}, "structure_relaxed_by_dft": {"cubic_cell_side_angstrom": 15.315, "positions_angstrom": {"Sb": [[4.623, 4.858, 7.236], [5.77, 5.987, 3.125], [8.584, 4.648, 10.784], [2.178, 9.073, 8.761], [14.828, 0.831, 8.38], [14.049, 3.014, 12.835], [3.396, 12.103, 6.008], [3.835, 4.664, 12.71], [9.01, 6.709, 1.002], [13.241, 7.19, 2.486], [6.6, 14.57, 9.284], [13.878, 10.904, 12.164], [10.435, 12.198, 5.346], [5.648, 8.493, 5.75], [11.666, 13.458, 9.38], [7.846, 10.578, 2.221], [5.073, 13.293, 1.044], [8.409, 11.077, 9.422], [2.435, 4.055, 4.308], [15.17, 6.951, 11.744], [6.073, 7.855, 11.34], [7.372, 1.742, 13.322], [11.058, 8.087, 11.111], [11.378, 12.531, 1.165], [14.46, 3.15, 1.664], [2.088, 10.931, 11.018], [1.934, 11.437, 15.014], [7.622, 0.161, 5.464], [3.992, 0.616, 7.728], [4.126, 2.605, 1.248], [10.671, 1.704, 2.554], [11.296, 2.947, 13.933], [11.184, 2.136, 7.45], [14.133, 12.357, 6.385], [15.125, 13.73, 2.577], [14.357, 6.154, 7.736]], "Te": [[8.795, 9.606, 11.925], [10.265, 9.945, 0.825], [5.404, 0.52, 11.568], [12.493, 0.972, 10.031], [11.727, 0.216, 14.496], [14.621, 8.671, 9.293], [13.424, 4.835, 10.056], [11.932, 14.42, 6.272], [14.482, 12.91, 9.121], [1.957, 11.779, 2.511], [7.364, 4.402, 1.352], [6.073, 0.558, 1.584], [8.644, 13.505, 10.895], [6.488, 5.772, 13.269], [4.783, 15.18, 5.152], [1.21, 10.279, 6.377], [4.126, 6.239, 9.814], [7.936, 7.524, 9.121], [8.823, 15.146, 14.803], [3.203, 5.772, 1.775], [9.17, 6.639, 3.855], [13.376, 8.596, 4.956], [5.325, 10.305, 13.782], [2.551, 13.604, 8.354], [4.794, 10.144, 3.71], [1.318, 1.268, 10.655], [9.357, 1.974, 11.355], [3.367, 2.121, 13.93], [10.583, 4.708, 8.653], [6.656, 8.32, 0.99], [0.652, 14.231, 5.26], [15.105, 5.083, 14.345], [2.035, 2.538, 6.992], [4.949, 3.397, 10.457], [7.798, 1.445, 7.969], [7.859, 12.762, 6.434], [12.664, 8.663, 13.384], [11.712, 4.129, 1.224], [0.357, 14.587, 12.271], [7.072, 12.424, 14.491], [10.91, 10.609, 8.299], [7.4, 5.593, 7.192], [13.287, 1.063, 3.371], [14.7, 5.118, 3.751], [1.878, 1.643, 2.68], [4.844, 11.487, 11.276], [11.594, 12.476, 12.122], [1.057, 4.988, 10.102], [14.568, 12.276, 14.559], [10.304, 5.883, 12.723], [9.758, 3.025, 4.852], [14.754, 0.826, 14.509], [13.241, 11.681, 3.103], [13.779, 2.997, 6.711], [9.495, 13.649, 2.958], [4.963, 10.449, 7.76], [3.147, 6.848, 5.861], [2.16, 8.59, 12.608], [15.223, 8.315, 0.858], [8.743, 9.26, 4.671], [2.269, 8.559, 2.332], [3.099, 13.962, 14.474], [5.317, 3.502, 4.548], [11.855, 6.893, 6.555]]}}, "structure_as_vasp_had_left_it": {"cubic_cell_side_angstrom": 15.204, "positions_angstrom": {"Sb": [[3.761, 5.115, 8.278], [6.121, 5.925, 2.952], [7.576, 4.772, 11.267], [2.248, 8.946, 8.483], [14.675, 0.862, 8.376], [13.931, 3.019, 12.32], [3.641, 11.843, 5.747], [3.48, 4.462, 12.322], [9.479, 6.459, 1.327], [13.066, 7.06, 2.706], [6.682, 14.455, 9.133], [13.928, 10.69, 11.992], [10.413, 12.109, 5.175], [5.295, 7.937, 5.534], [11.768, 13.303, 9.238], [7.882, 10.412, 2.032], [4.947, 13.229, 1.245], [8.522, 11.125, 9.319], [2.733, 4.265, 4.396], [14.932, 6.751, 11.446], [6.217, 8.501, 11.589], [7.154, 1.331, 13.396], [10.614, 7.94, 11.078], [11.4, 12.575, 1.094], [14.722, 3.076, 1.76], [2.278, 10.829, 10.799], [2.012, 11.241, 14.839], [7.724, 0.213, 5.392], [4.145, 0.532, 7.599], [4.108, 2.612, 1.065], [10.754, 1.903, 2.306], [11.177, 3.08, 13.608], [11.062, 2.184, 7.326], [14.231, 12.263, 6.226], [15.195, 13.696, 2.465], [14.12, 5.943, 7.746]], "Te": [[8.833, 10.055, 12.037], [10.407, 9.943, 0.793], [5.383, 15.199, 11.556], [12.336, 1.021, 9.979], [11.715, 0.353, 14.327], [14.581, 8.633, 9.002], [12.568, 5.286, 10.135], [11.84, 14.367, 6.13], [14.618, 12.843, 8.971], [1.988, 11.574, 2.473], [7.872, 4.132, 1.47], [6.11, 0.593, 1.4], [8.908, 13.632, 10.644], [5.983, 5.089, 13.599], [4.915, 15.158, 4.969], [1.257, 10.283, 5.911], [3.844, 7.168, 10.281], [7.788, 7.853, 9.169], [8.811, 14.532, 14.441], [3.297, 5.672, 1.689], [8.959, 6.467, 4.194], [13.208, 8.599, 5.07], [4.886, 9.936, 14.602], [2.824, 13.304, 8.192], [4.689, 9.815, 3.409], [1.302, 1.247, 10.634], [8.935, 2.251, 11.361], [3.01, 1.999, 13.774], [10.165, 4.652, 8.553], [7.136, 8.056, 0.59], [0.762, 14.258, 5.154], [15.172, 5.041, 13.871], [2.198, 2.483, 6.904], [4.957, 3.201, 10.218], [7.758, 1.588, 7.893], [7.868, 12.7, 6.37], [12.683, 8.379, 13.087], [12.028, 4.183, 0.997], [0.368, 14.379, 12.205], [6.803, 12.065, 14.586], [11.085, 10.536, 8.333], [6.752, 5.866, 7.482], [13.294, 1.092, 3.279], [14.806, 5.099, 3.852], [2.104, 1.621, 2.776], [5.074, 11.063, 10.968], [11.707, 12.453, 12.011], [1.155, 4.819, 9.726], [14.428, 12.091, 14.397], [9.682, 6.05, 12.974], [9.854, 3.115, 4.72], [14.577, 0.939, 14.265], [13.257, 11.7, 3.039], [13.678, 3.019, 6.634], [9.384, 13.519, 2.877], [5.117, 10.06, 7.467], [2.53, 6.862, 5.938], [1.585, 8.735, 12.694], [14.848, 8.198, 0.857], [8.375, 9.137, 4.739], [2.157, 8.348, 2.166], [3.056, 13.832, 14.417], [5.525, 3.848, 4.864], [11.577, 6.813, 6.564]]}}, "notes_on_the_results": {"why_null": "Values of hse06_gap_between_levels_at_gamma_ev, youngs_modulus_gpa, bulk_modulus_gpa and shear_modulus_gpa that aren't known to be sound are left out."}, "run_times": ["melt and quench on a learned NEP in LAMMPS, and an anneal on PET-MAD-S 1.6, 6 runs (100 atoms): 1,119 to 1,434 s each on 4 vCPUs (AMD EPYC).", "r²SCAN+rVV10 relaxation in our DFT code, 5 runs (100 atoms): 143 to 759 s each on 8 vCPUs (Intel Xeon).", "r²SCAN optical spectrum and HSE06 levels in our DFT code, 5 runs (100 atoms): 131 to 468 s each on 16 vCPUs (AMD EPYC, Intel Xeon)."]}